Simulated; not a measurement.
{"formula": "C18H28N2Si2", "space_group": "P-1", "property": "effective masses", "method": {"name": "r²SCAN+rVV10 without spin–orbit coupling or phonons, as the bare bands' conductivity masses, averaged over each edge's carriers at 300 K", "program": "The DFT code and BoltzTraP2 26.3.1"}, "notes": ["A carrier's mass is the harmonic mean over directions.", "The distance to the next band is the least at one k-point, among the states within 0.1 eV of the edge.", "A density-of-states mass gives the effective density of states at 300 K, and can lie under the conductivity mass where a band isn't parabolic.", "Values are capped at 50 mₑ. A heavier mass is only rough, and the interpolation's noise can make it far too light.", "Coordinates of k are in the reciprocal axes of the conventional cell.", "The remaining notes are on the crystal's structure and ground state.", "In a crystal of molecules, the gap in r²SCAN+rVV10 was typically 35 to 45% narrower than by G₀W₀ in our tests."], "structure": {"cell": {"a": 6.045, "b": 6.302, "c": 13.579, "alpha": 78.02, "beta": 89.06, "gamma": 63.78}, "sites": [["N", "2i", 0.2523, 0.2033, 0.0468], ["H", "2i", 0.0009, 0.6438, 0.1961], ["H", "2i", 0.0278, 1.0112, 0.3512], ["H", "2i", 0.0828, 0.1955, 0.5892], ["H", "2i", 0.1677, 0.8177, 0.4694], ["H", "2i", 0.1718, 0.2765, 0.3972], ["H", "2i", 0.2873, 0.9213, 0.849], ["H", "2i", 0.3012, 0.5388, 0.1565], ["H", "2i", 0.2672, 0.5247, 0.7171], ["H", "2i", 0.3633, 0.5103, 0.9453], ["H", "2i", 0.2994, 0.4509, 0.5973], ["H", "2i", 0.4445, 0.2209, 0.4658], ["H", "2i", 0.4829, 0.8456, 0.1065], ["H", "2i", 0.407, 0.2178, 0.7081], ["H", "2i", 0.4595, 0.1556, 0.3452], ["Si", "2i", 0.3023, 0.5977, 0.3292], ["C", "2i", 0.0194, 0.3809, 0.0308], ["C", "2i", 0.0845, 0.8278, 0.3967], ["C", "2i", 0.1069, 0.9242, 0.1387], ["C", "2i", 0.1336, 0.8873, 0.8764], ["C", "2i", 0.1669, 0.6726, 0.1947], ["C", "2i", 0.1781, 0.6583, 0.9304], ["C", "2i", 0.2919, -0.0154, 0.0986], ["C", "2i", 0.3483, 0.2846, 0.3902], ["C", "2i", 0.3899, 0.3977, 0.6735]], "relaxed_in": "r²SCAN+rVV10", "starting_structure": "a measured one from the Crystallography Open Database"}, "values": {"electron_mass_mₑ": 7.2, "electron_masses_by_direction_mₑ": {"at 11° from the normal to the ac plane": 3.8, "at 4° from a": 7.1, "at 3° from the normal to the ab plane": "over 50"}, "electron_density_of_states_mass_mₑ": 5.1, "effective_density_of_conduction_states_at_300_K_per_cm3": 2.9e+20, "conduction_bottom_at": "zone-boundary point k = (0.5, 0, 0)", "distance_to_the_next_conduction_band_eV": 0.25, "hole_mass_mₑ": 4.0, "hole_masses_by_direction_mₑ": {"at 2° from b": 1.4, "at 18° from the normal to the ab plane": 39, "at 22° from the normal to the bc plane": "over 50"}, "hole_density_of_states_mass_mₑ": 6.5, "effective_density_of_valence_states_at_300_K_per_cm3": 4.1e+20, "valence_top_at": "zone-boundary point k = (0, 0, 0.5)", "distance_to_the_next_valence_band_eV": 0.43}, "ground_state": {"method": "r²SCAN+rVV10", "program": "dft", "energy_above_hull_meV_per_atom": 158, "magnetic_order": "none"}, "notes_on_the_results": {"notes": ["Electrons, whose edge lies at the zone-boundary point k = (0.5, 0, 0): 3.82 mₑ at 11° from the normal to the ac plane, 7.10 at 4° from a and 87 at 3° from the normal to the ab plane, with a harmonic mean of 7.25. Their density-of-states mass, with all bands and valleys, is 5.14 mₑ. At the edge's own wavevector, the next band lies 0.32 eV higher. Among the states within 0.1 eV of the edge, that vertical distance falls to about 0.25 eV.", "Holes, whose edge lies at the zone-boundary point k = (0, 0, 0.5): 1.40 mₑ at 2° from b, 38.6 at 18° from the normal to the ab plane and 210 at 22° from the normal to the bc plane, with a harmonic mean of 4.03. Their density-of-states mass, with all bands and valleys, is 6.48 mₑ. At the edge's own wavevector, the next band lies 0.56 eV lower. Among the states within 0.1 eV of the edge, that vertical distance falls to about 0.43 eV.", "The remaining notes are on the crystal's structure and ground state.", "Its volume ends 11% smaller than in the measured structure from which it began. The calculation leaves out thermal and zero-point expansion."], "on_the_method": {"known_error": "We have no test on crystals of molecules or on bands as narrow as its electrons' and holes', whose masses depend strongly on the functional, and whose real carriers often hop as small polarons."}}, "run_times": {"this_property": ["r²SCAN+rVV10 single point with band energies, 5 runs (50 atoms, 24 k-points): from 16 s (bands at 71 k-points) to 44 s (bands at 320 k-points) on 16 vCPUs (Intel Xeon), summing to 2.6 min.", "BoltzTraP2, band interpolation and Boltzmann transport (50 atoms, 3 bands, 492 irreducible k-points): 5 s on 4 vCPUs (Intel Xeon).", "Together these used 43 vCPU-minutes."]}}